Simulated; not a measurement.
{"formula": "IrPtAl2", "space_group": "P4/mmm", "property": "relaxed structure and formation energy", "method": {"name": "r²SCAN", "program": "our DFT code", "known_error": "On alloys and other crystals with few anions or none in our tests, it missed measured formation enthalpies by 0.05 eV per atom and volumes by 1.5% on average. Its competing phases and elements may have used any of our builds. Put on one zero, their energies agreed within 0.13 meV per atom in nine of ten, but about one magnetic run in fifty ended in another state."}, "notes": ["A learned potential took the relaxation's first steps, and DFT finished it. No distortion of lower symmetry was looked for, except any that an order of spins or orbitals brings, so the crystal may be unstable against one.", "The values with spin–orbit coupling rest on a further run, with no atom moved and the spins started along c. All the others leave it out. In our tests on six compounds, our DFT code and VASP differed by 0.01 eV per atom on average in the coupling's effect on the formation energy.", "The hull is built from a list of measured and predicted phases of these elements, in the same method. Most of those were relaxed by a learned potential and then loosely by DFT, which in a few left the potential's cell as it was.", "In our tests the cohesive energies of 22 transition metals missed by 0.4 eV per atom on average, and a compound carries its elements' errors in proportion.", "The states at the Fermi level are averaged over about 0.1 eV.", "The formation energy is relative to fcc Ir, fcc Pt and fcc Al.", "Our list of phases has no other structure of this formula, so none was compared."], "caution": "Some of these results are doubtful; see the notes after them.", "values": {"formation_energy_eV_per_atom": -0.984, "energy_above_hull_meV_per_atom": 89, "cohesive_energy_eV_per_atom": 5.98, "band_gap_eV": 0.0, "states_at_fermi_level_per_eV_per_atom": 0.29, "unenhanced_sommerfeld_coefficient_mJ_per_K2_per_mol_of_atoms": 0.69, "density_g_per_cm3": 13.16, "volume_Å3_per_atom": 13.92, "magnetic_order": "antiferromagnetic", "kind_of_order_is_decided_in_this_method": false, "net_moment_μB_per_formula_unit": 0.0, "formation_energy_with_spin_orbit_eV_per_atom": -0.952, "band_gap_with_spin_orbit_eV": 0.0, "states_at_fermi_level_with_spin_orbit_per_eV_per_atom": 0.31, "dimensions_of_bonding": 3, "is_polar": false, "nearest_neighbours_Å": {"Ir–Al": 2.62, "Pt–Al": 2.64}, "neighbours": {"Pt": "8 Al at 2.64 Å, 2 Ir at 2.89 Å and 4 Pt at 3.11 Å", "Ir": "8 Al at 2.62 Å, 2 Pt at 2.89 Å and 4 Ir at 3.11 Å", "Al": "4 Ir at 2.62 Å, 4 Pt at 2.64 Å and 2 Al at 2.85 and 2.92 Å"}, "lowest_mixture_of_other_formulas": [{"formula": "IrAl", "space_group": "Pm-3m", "share_of_atoms": 0.5, "formation_energy_eV_per_atom": -1.037, "structure_is_from": "the Materials Project"}, {"formula": "PtAl", "space_group": "P2_13", "share_of_atoms": 0.5, "formation_energy_eV_per_atom": -1.11, "structure_is_from": "the Materials Project"}], "energy_above_that_mixture_meV_per_atom": 89}, "structure": {"cell": {"a": 3.107, "c": 5.771}, "sites": [["Pt", "1a", 0, 0, 0], ["Ir", "1b", 0, 0, 0.5], ["Al", "2h", 0.5, 0.5, 0.2531]], "relaxed_in": "r²SCAN", "before_relaxation": {"source": "a guess, made by putting other elements into a structure that a learned potential had relaxed, and scaling its cell", "space_group": "P4/mmm", "cell": {"a": 3.058, "c": 6.052}, "sites": [["Pt", "1a", 0, 0, 0], ["Ir", "1b", 0, 0, 0.5], ["Al", "2h", 0.5, 0.5, 0.2363]]}}, "notes_on_the_results": {"notes": ["The magnetic order is undecided, since the lowest states are too close to rank with confidence. DFT often gives a metal weak moments that the real one lacks, so this one's may not be real."]}, "run_times": {"relaxation_and_ground_state": ["The learned potential PET-MAD, first guess at the structure, which DFT may not use (4 atoms): 13 s on 4 vCPUs (AMD EPYC).", "Our DFT code, r²SCAN single point, 8 runs: from 4 s (4 atoms, 192 k-points, spin-polarised) to 10 s (8 atoms, 288 k-points, spin-polarised, light settings) on 4 vCPUs (AMD EPYC), summing to 53 s.", "Our DFT code, r²SCAN single point (8 atoms, 1,800 k-points, spin-polarised): 11 s on 16 vCPUs (AMD EPYC).", "Our DFT code, r²SCAN relaxation, 2 runs (4 atoms, 648 k-points, spin-polarised, 5 steps): 10 to 14 s each on 4 vCPUs (AMD EPYC).", "Our DFT code, r²SCAN relaxation, 2 runs (spin-polarised, 4 steps): 11 s (4 atoms, 3,600 k-points) and 25 s (8 atoms, 1,800 k-points) on 16 vCPUs (AMD EPYC).", "Our DFT code, r²SCAN single point with band energies (8 atoms, 1,800 k-points, bands at 196 k-points, spin-polarised): 32 s on 16 vCPUs (Intel Xeon).", "Our DFT code, r²SCAN single point with density of states (8 atoms, 200 k-points, 1,600-point k-mesh for the density of states, spin-polarised): 10 s on 16 vCPUs (AMD EPYC).", "Our DFT code, r²SCAN+SOC single point with density of states (8 atoms, 200 k-points, 1,600-point k-mesh for the density of states): 24 s on 16 vCPUs (AMD EPYC).", "Together these used 36 vCPU-minutes."]}}